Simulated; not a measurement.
{"formula": "Rh3B", "space_group": "Imm2", "property": "relaxed structure and formation energy", "method": {"name": "r²SCAN", "program": "dft", "known_error": "On alloys and other crystals with few anions or none in our tests, it missed measured formation enthalpies by 0.05 eV per atom and volumes by 1.5% on average. Its competing phases and elements may have used any of our builds. Put on one zero, their energies agreed within 0.13 meV per atom in nine of ten, but about one magnetic run in fifty ended in another state."}, "notes": ["A learned potential took the relaxation's first steps, and DFT finished it. No distortion of lower symmetry was looked for, except any that an order of spins or orbitals brings, so the crystal may be unstable against one.", "The hull is built from a list of measured and predicted phases of these elements, in the same method. Most of those were relaxed by a learned potential and then loosely by DFT, which in a few left the potential's cell as it was.", "In our tests the cohesive energies of 22 transition metals missed by 0.4 eV per atom on average, and a compound carries its elements' errors in proportion.", "The states at the Fermi level are averaged over about 0.1 eV.", "A label such as Rh1 counts that element's sites, in the structure's order.", "The formation energy is relative to fcc Rh and α-rhombohedral B."], "caution": "Some of these results are doubtful; see the notes after them.", "structure": {"cell": {"a": 2.773, "b": 7.572, "c": 4.638}, "sites": [["Rh", "2a", 0, 0, 0], ["Rh", "4d", 0, 0.1865, 0.4869], ["B", "2b", 0, 0.5, 0.1591]], "relaxed_in": "r²SCAN", "before_relaxation": {"source": "a calculated one from the Alexandria database", "space_group": "Imm2", "cell": {"a": 2.812, "b": 7.631, "c": 4.665}, "sites": [["Rh", "2a", 0, 0, 0], ["Rh", "4d", 0, 0.1864, 0.4884], ["B", "2b", 0, 0.5, 0.1597]]}}, "values": {"formation_energy_eV_per_atom": -0.175, "energy_above_hull_meV_per_atom": 62, "cohesive_energy_eV_per_atom": 5.8, "band_gap_eV": 0.0, "states_at_fermi_level_per_eV_per_atom": 1.08, "unenhanced_sommerfeld_coefficient_mJ_per_K2_per_mol_of_atoms": 2.55, "density_g_per_cm3": 10.9, "volume_Å3_per_atom": 12.17, "magnetic_order": "ferromagnetic", "kind_of_order_is_decided_in_this_method": false, "net_moment_μB_per_formula_unit": 0.84, "dimensions_of_bonding": 3, "is_polar": true, "nearest_neighbours_Å": {"Rh–B": 2.1}, "neighbours": {"Rh1": "2 B at 2.10 Å (82° apart) and 10 Rh (2 at 2.66, 4 at 2.75 and 4 at 2.77 Å)", "Rh2": "2 B at 2.13 Å (81° apart) and 11 Rh at 2.66 to 2.87 Å [1 more B at 2.82 Å]", "B": "6 Rh (2 at 2.10 and 4 at 2.13 Å) [BRh₆ trigonal prism]"}, "lowest_mixture_of_other_formulas": [{"formula": "Rh2B", "space_group": "P2_1/m", "share_of_atoms": 0.75, "formation_energy_eV_per_atom": -0.316, "structure_is_from": "our own calculations"}, {"formula": "Rh", "share_of_atoms": 0.25}], "energy_above_that_mixture_meV_per_atom": 62}, "notes_on_the_results": {"notes": ["Another structure of this formula, one built by analogy with a form of Co₃B, in space group Pnma, lies 27 meV per atom below the crystal. That structure has a formation energy of −0.202 eV per atom and 11.9 Å³ per atom, and is listed with 16 atoms in its primitive cell. On its own mesh of k-points, that structure's gap is zero in r²SCAN.", "The magnetic order is undecided, since the lowest states are too close to rank with confidence. DFT often gives a metal weak moments that the real one lacks, so this one's may not be real."]}, "run_times": {"relaxation_and_ground_state": ["The learned potential PET-MAD, first guess at the structure, which DFT may not use (4 atoms): 18 s on 4 vCPUs (AMD EPYC).", "r²SCAN single point, 12 runs: from 10 s (4 atoms, 192 k-points, spin-polarised) to 36 s (4 atoms, 800 k-points, spin-polarised, light settings) on 4 vCPUs (Intel Xeon), summing to 5.3 min.", "r²SCAN relaxation, 3 runs (4 atoms, 6 steps): from 14 s (800 k-points, spin-polarised) to 77 s (4,320 k-points, spin-polarised) on 16 vCPUs (Intel Xeon), summing to 1.9 min.", "r²SCAN relaxation (4 atoms, 800 k-points, 8 steps): 18 s on 4 vCPUs (Intel Xeon).", "r²SCAN single point with band energies (4 atoms, 4,320 k-points, bands at 645 k-points, spin-polarised): 34 s on 16 vCPUs (Intel Xeon).", "Together these used 64 vCPU-minutes."]}}